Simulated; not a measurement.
{"formula": "Ca2Sn3O8", "space_group": "C2/m", "property": "Mössbauer parameters", "of": {"nucleus": "119Sn"}, "method": {"name": "r²SCAN", "program": "dft", "known_error": "In our tests its isomer shifts missed 27 measured ones by 0.12 mm/s on average, and its splittings were typically a quarter off, and too large for tin(II)."}, "notes": ["The parameters are for atoms at rest. The splitting has the sign of eQVzz, for the excited nucleus's tabulated quadrupole moment Q of −132 mb (Stone, IAEA, INDC(NDS)-0833, 2021). A site's number counts its element's sites in the structure's order.", "The isomer shift is against CaSnO₃ or SnO₂, from the density at the nucleus by a straight line that is fitted to measured shifts. How well it ranks similar crystals hasn't been tested.", "Spin–orbit coupling is left out, which can move the gradients at and beside Sn. In our tests it moved some heavy elements' by next to nothing, and Bi's in Bi₂Se₃ by over half.", "The remaining notes are on the crystal's structure and ground state.", "The gap in r²SCAN is typically 20 to 30% too narrow, by our tests."], "values": {"sites": {"Sn1": {"isomer_shift_mm_per_s": 0.2, "quadrupole_splitting_mm_per_s": -0.75, "Vzz_1e21_V_per_m2": 8.29, "asymmetry": 0.78, "Vzz_axis": "at 77° to its shortest bond (to O)"}, "Sn2": {"isomer_shift_mm_per_s": 0.24, "quadrupole_splitting_mm_per_s": -0.57, "Vzz_1e21_V_per_m2": 6.8, "asymmetry": 0.17, "Vzz_axis": "at 48° to its shortest bond (to O)"}}, "mean_isomer_shift_mm_per_s": 0.22}, "structure": {"cell": {"a": 11.363, "b": 6.35, "c": 5.335, "beta": 110.64}, "sites": [["Ca", "4i", 0.2803, 0, 0.8452], ["Sn", "2a", 0, 0, 0], ["Sn", "4h", 0, 0.2619, 0.5], ["O", "4i", 0.1013, 0, 0.4138], ["O", "4i", 0.3919, 0, 0.5581], ["O", "8j", 0.1089, 0.2206, 0.8974]], "relaxed_in": "r²SCAN", "starting_structure": "a calculated one from the Materials Project"}, "ground_state": {"method": "r²SCAN", "program": "dft", "energy_above_hull_meV_per_atom": 17, "magnetic_order": "none"}, "notes_on_the_results": {"notes": ["By Löwdin's projections, Sn1's valence shell holds 0.83 s and 1.48 p electrons, of which the p orbital along the axis of Vzz holds 0.48 electrons, and the two across it 0.50 each on average; Sn2's valence shell holds 0.83 s and 1.49 p electrons, of which the p orbital along the axis of Vzz holds 0.48 electrons, and the two across it 0.50 each on average. These counts move charge from anions to cations, so they compare only between sites with like neighbours, and to about 0.03 electron. So small an imbalance says little about the gradient. In a few test crystals an s electron was worth about +3.6 mm/s of shift, and a p electron −0.4."]}, "run_times": {"this_property": ["r²SCAN single point with electric field gradients (13 atoms, 216 k-points): 8 s on 4 vCPUs (AMD EPYC).", "r²SCAN single point (13 atoms, 216 k-points): 12 s on 4 vCPUs (AMD EPYC).", "Together these used 80 vCPU-seconds."]}}